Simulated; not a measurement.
{"formula": "BiCu7O12", "space_group": "Im-3", "property": "Bader charges", "method": {"name": "r²SCAN, with Bader's analysis of the density", "program": "our DFT code", "known_error": "In our tests on over 100 crystals, our DFT code's and VASP's mean charges of an element differed by 0.01 e in the median, and by about 0.3 e at most, in perchlorates, where our DFT code's match a calculation with all the electrons."}, "notes": ["Sites are numbered by element in the order of the structure's list, and are given only where an element's atoms differ by 0.05 e or more.", "A Bader charge is not an oxidation state: in a salt it's usually smaller, and in an alloy it also counts how the atoms share the space.", "Our own script averages the atoms' charges, and gives any maximum of the density on a bond between two like atoms of a non-metal or metalloid to those atoms.", "The values leave out spin–orbit coupling.", "The remaining notes are on the crystal's structure and ground state.", "r²SCAN binds monovalent Cu in oxides too weakly against divalent Cu and the metal, by about 0.1 eV for each Cu atom in our test against measurement. So it makes Cu₂O unstable against CuO and Cu, though the real one is stable.", "r²SCAN can choose the wrong magnetic order, or give one to a crystal that really has none."], "caution": "The crystal's structure or ground state is in some doubt; see the notes after the results.", "structure": {"cell": {"a": 7.272}, "sites": [["Bi", "2a", 0, 0, 0], ["Cu", "6b", 0, 0.5, 0.5], ["Cu", "8c", 0.25, 0.25, 0.25], ["O", "24g", 0, 0.1716, 0.3122]], "relaxed_in": "r²SCAN", "starting_structure": "a calculated one from the Alexandria database"}, "values": {"mean_charges_e": {"Bi": 2.03, "Cu": 1.4, "O": -0.99}, "charges_of_unlike_sites_e": {"Cu1": 1.34, "Cu2": 1.45}, "mean_basin_volumes_Å3": {"Bi": 14.7, "Cu": 7.9, "O": 10.2}}, "ground_state": {"method": "r²SCAN", "program": "our DFT code", "energy_above_hull_meV_per_atom": 29, "magnetic_order": "antiferromagnetic"}, "notes_on_the_results": {"notes": ["The remaining notes are on the crystal's structure and ground state.", "The ground state's band edges weren't searched for again with spin–orbit coupling, so its gap with that may be too wide.", "Without a U, the gap in r²SCAN of a compound with moments on an open d shell can be several times too narrow."]}, "run_times": {"this_property": ["Our DFT code, r²SCAN single point with Bader charges (40 atoms, 5×5×5 k-mesh, spin-polarised): 30 s on 16 vCPUs (AMD EPYC)."]}}